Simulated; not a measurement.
{"formula": "In7AlAs8", "space_group": "F-43m", "property": "point defect", "of": {"defect": "O on As's site", "site": ["As", "16e", 0.875, 0.875, 0.875]}, "method": {"name": "r²SCAN+rVV10 supercell at one k-point, searched from several starting structures in PBEsol, corrected for its size, and set against HSE06's band edges", "program": "VASP 6.6.1, with our DFT code for the band edges and the permittivity, and pydefect 0.10.1 for the correction", "known_error": "Twenty donors' levels were 0.15 eV from measured ones on average, but the seven deeper than 0.1 eV were 0.4 off and the worst 1.4; formation energies were 0.5 eV off for Schottky and Frenkel pairs, nearly all in halides, and a like calculation of neutral oxygen vacancies was 0.8 eV off."}, "notes": ["O₂ is taken as no richer than at 1000 K and 1 bar, and all else is at 0 K."], "caution": "Some of these results are doubtful; see the notes after them.", "structure": {"cell": {"a": 12.055}, "sites": [["In", "4a", 0, 0, 0], ["In", "24g", 0.0007, 0.25, 0.25], ["Al", "4b", 0.5, 0.5, 0.5], ["As", "16e", 0.3804, 0.3804, 0.3804], ["As", "16e", 0.875, 0.875, 0.875]], "relaxed_in": "r²SCAN+rVV10", "starting_structure": "an ordered model of a disordered alloy, made by putting other elements into a structure from the Materials Project or the Crystallography Open Database and relaxing it with the learned potential PET-OMat"}, "values": {"host_band_gap_eV": 0.69, "stable_charges": [1, 0], "transition_levels": [{"charges": "+1/0", "above_valence_band_eV": 0.69, "below_conduction_band_eV": 0.0, "kind": "shallow donor"}], "formation_energy_with_fermi_level_at_valence_band_top_eV": {"+1": 2.92, "0": 3.61}, "formation_energy_with_fermi_level_in_mid_gap_eV": 3.26, "growth_for_these_energies": {"favours_the_defect": "most", "chemical_potentials_from_elements_at_0_K_eV": {"O": -5.29, "As": -0.72}, "in_equilibrium_with": ["the phases into which the crystal would decompose, in its place", "elemental In", "solid InAs from the Materials Project", "solid Al₂O₃ from the Materials Project"]}}, "ground_state": {"method": "r²SCAN+rVV10", "program": "our DFT code", "energy_above_hull_meV_per_atom": 8, "magnetic_order": "none"}, "notes_on_the_results": {"notes": ["Charges from +1 to −1 were calculated, in a supercell of 64 atoms whose images lie 12.1 Å apart. There, at one mean-value k-point, away from Γ, VASP relaxed nine defect structures with PBEsol, and then, with r²SCAN+rVV10, the best at each charge that the defect held. A relaxation stops, often at its first step in the second functional, once it is predicted to gain under 4 meV more in the first or 8 meV in the second, and that gain is counted. One that runs out of steps may have up to 50 meV left. The size correction (after Kumagai and Oba) uses a static permittivity of 13.7, from our DFT code's perturbation theory with r²SCAN. That functional gives this crystal a direct gap of only 0.43 eV, so the permittivity is a rough one, from a coarse k-mesh that avoids the points of high symmetry. Of two sites it is on the one that is lowest at a charge of +1, by 0.24 eV in PBEsol. Its other charges were started only there, and on another site its levels may differ.", "Aligned by the mean electrostatic potential, HSE06's valence-band top lies 0.15 eV below r²SCAN+rVV10's, and its conduction-band bottom 0.14 eV above r²SCAN+rVV10's, whose gap is 0.40 eV with the supercell's settings. Unless it is said below, a deep level stays put while those edges move, so its depth changes by that edge's shift.", "The level (+1/0) is shallow: no deeper state of its electron was found by a search that began in PBEsol, and a hydrogen-like model with a calculated band mass of 0.059 free-electron masses binds it by under 0.01 eV.", "At a charge of +1, it has 4 In at 2.32 Å, where As had 4 In at 2.61 Å.", "These energies put the crystal 8 meV per atom above its competing phases of other formulas, which is within the functional's error, so it is taken as level with them, which narrows the chemical potentials' range or fixes them.", "With the Fermi level at the valence-band top, the formation energy is 4.70 eV at a charge of −1. By these runs that charge is never stable, and in a larger cell the defect may not keep it.", "A DX centre isn't ruled out, since the search has missed that deep state of charge −1 in other such donors. With so narrow a gap in r²SCAN the bands are far from parabolic, so the band mass is rough, and so is a shallow level's depth. Only the nearest neighbours are listed, so longer bonds may be left out.", "The remaining notes are on the crystal's structure and ground state.", "In r²SCAN+rVV10, a gap as narrow as this crystal's is often half the real one, or less."]}, "run_times": {"this_property": ["Our DFT code, r²SCAN single point, 2 runs (16 atoms): 6 s (3×3×3 k-mesh) and 12 s (5×5×5 k-mesh) on 4 vCPUs (AMD EPYC).", "Our DFT code, r²SCAN single point with band energies (16 atoms, 4×4×4 k-mesh, bands at 32 k-points): 15 s on 16 vCPUs (AMD EPYC).", "Our DFT code, r²SCAN single point with band energies, 2 runs (16 atoms, 4×4×4 k-mesh): 10 s (bands at 2 k-points) and 15 s (bands at 4 k-points) on 4 vCPUs (AMD EPYC).", "Our DFT code, HSE06 single point (16 atoms, 4×4×4 k-mesh): 91 s on 16 vCPUs (AMD EPYC).", "Our DFT code, r²SCAN DFPT permittivity and Born charges with their ground state (16 atoms, 3×3×3 k-mesh): 1.9 min on 16 vCPUs (AMD EPYC).", "Our DFT code, r²SCAN DFPT Γ-point phonons with their ground state (16 atoms, 3×3×3 k-mesh): 11 min on 16 vCPUs (AMD EPYC).", "pydefect, finite-size charge corrections, 9 runs: 2 to 4 s each on 4 vCPUs (AMD EPYC), summing to 22 s.", "Its runs, timed or not, include those on the perfect crystal, and any on an element, but not those behind its hull of competing phases."]}}